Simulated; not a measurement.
{"formula": "ScPS4", "space_group": "P-1", "property": "surface energy and band edges", "of": {"face": "(0 1 1)", "termination": "S, with S at 0.25 Å, P at 1.22 Å and Sc at 2.00 Å beneath it as cut"}, "method": {"name": "r²SCAN+rVV10 on a slab, with HSE06 for the band edges that are marked so", "program": "dft", "known_error": "In our tests on ten faces, ionisation energies were on average 0.4 eV off in HSE06 and 0.8 in r²SCAN, and up to 1.1 and 1.7 too low (MgO), and seven faces' affinities 0.3 and 0.4 eV off on average, and up to 0.9 and 1.2; the surface energy is untested."}, "notes": ["Layers, chains or molecules can stay where the learned potential left them, with forces under the limit, so the outer atoms' moves are unsure.", "The cut isn't flat, but goes round some atoms.", "The cut breaks 3.6 Sc–S (2.78 Å) bonds per nm², for the two new faces together.", "The slab is bare and stoichiometric. A learned potential (PET-OMat) chose its cut and starting positions, from which r²SCAN+rVV10 relaxed it, with its middle held. A reconstruction may have been missed.", "The remaining notes are on the crystal's structure and ground state.", "The gap in r²SCAN+rVV10 is typically 20 to 30% too narrow, by our tests."], "values": {"surface_energy_J_per_m2": 0.21, "ionisation_energy_eV": 6.78, "electron_affinity_eV": 4.79, "ionisation_energy_hse06_eV": 7.19, "electron_affinity_hse06_eV": 4.47, "gap_at_face_eV": 1.99, "tensile_surface_stress_averaged_over_directions_N_per_m": 0.2, "outer_atoms_move_out_from_slab_middle_A": {"S": -0.42}}, "structure": {"cell": {"a": 6.199, "b": 6.452, "c": 6.679, "alpha": 85.72, "beta": 88.61, "gamma": 81.59}, "sites": [["Sc", "2i", 0.2055, 0.1967, 0.0648], ["P", "2i", 0.3095, 0.7653, 0.8086], ["S", "2i", 0.0836, 0.0285, 0.745], ["S", "2i", 0.1162, 0.5366, 0.7827], ["S", "2i", 0.403, 0.7817, 0.0998], ["S", "2i", 0.4229, 0.2612, 0.3677]], "relaxed_in": "r²SCAN+rVV10", "starting_structure": "a calculated one from the Materials Project", "slab": {"atoms": 60, "thickness_A": 23.9, "surface_cell": {"a": 6.2, "b": 8.93, "gamma": 85.0}}}, "ground_state": {"method": "r²SCAN+rVV10", "program": "dft", "energy_above_hull_meV_per_atom": 0, "magnetic_order": "none"}, "notes_on_the_results": {"notes": ["Another cut of this face gives 0.29 J/m²."]}, "run_times": {"this_property": ["The learned potential PET-OMat, first guess at the structure, which DFT may not use (12 atoms): 9 s on 4 vCPUs (Intel Xeon).", "The learned potential PET-OMat, screening and relaxations of candidate slabs, 3 runs (at most 128 atoms): from 60 s (1 face) to 6.8 min (15 faces) on 16 vCPUs, summing to 9.0 min.", "r²SCAN+rVV10 relaxation in a fixed cell (24 atoms, 9 k-points, cell with vacuum, 5 steps): 28 s on 4 vCPUs (Intel Xeon 6975P-C).", "r²SCAN+rVV10 relaxation in a fixed cell, 7 runs (cell with vacuum): from 17 s (36 atoms, 9 k-points, 4 steps) to 28 s (36 atoms, 6 k-points, 7 steps) on 16 vCPUs (AMD EPYC), summing to 2.7 min.", "r²SCAN+rVV10 single point, 11 runs: from 10 s (36 atoms, 4 k-points, cell with vacuum) to 27 s (60 atoms, 12 k-points, cell with vacuum) on 16 vCPUs, summing to 3.2 min.", "r²SCAN+rVV10 single point, 4 runs: from 8 s (12 atoms, 4×4×4 k-mesh) to 20 s (24 atoms, 4 k-points, cell with vacuum) on 4 vCPUs, summing to 63 s.", "r²SCAN+rVV10 single point with band energies, 4 runs (bands at 20 k-points, cell with vacuum): from 27 s (36 atoms, 16 k-points) to 64 s (60 atoms, 12 k-points) on 16 vCPUs (AMD EPYC), summing to 2.8 min.", "r²SCAN+rVV10 single point with band energies, 2 runs (12 atoms, bands at 1 k-point): 9 s (36 k-points) and 11 s (48 k-points) on 4 vCPUs (AMD EPYC).", "HSE06 single point with band energies (12 atoms, 48 k-points, bands at 4 k-points): 21 s on 16 vCPUs (AMD EPYC).", "HSE06 single point, 4 runs (4 k-points, cell with vacuum): from 3.0 min (24 atoms) to 9.6 min (36 atoms) on 16 vCPUs (AMD EPYC), summing to 24 min.", "Together these used 11 vCPU-hours.", "These runs were for 4 cuts of its faces together."]}}